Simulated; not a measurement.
{"formula": "IrPtZn6", "space_group": "Fmmm", "property": "relaxed structure and formation energy", "method": {"name": "r²SCAN", "program": "our DFT code", "known_error": "On alloys and other crystals with few anions or none in our tests, it missed measured formation enthalpies by 0.05 eV per atom and volumes by 1.5% on average. Its competing phases and elements may have used any of our builds. Put on one zero, their energies agreed within 0.13 meV per atom in nine of ten, but about one magnetic run in fifty ended in another state."}, "notes": ["A learned potential took the relaxation's first steps, and DFT finished it. No distortion of lower symmetry was looked for, except any that an order of spins or orbitals brings, so the crystal may be unstable against one.", "The values with spin–orbit coupling rest on a further run, with no atom moved. All the others leave it out. In our tests on six compounds, our DFT code and VASP differed by 0.01 eV per atom on average in the coupling's effect on the formation energy.", "The hull is built from a list of measured and predicted phases of these elements, in the same method. Most of those were relaxed by a learned potential and then loosely by DFT, which in a few left the potential's cell as it was.", "In our tests the cohesive energies of 22 transition metals missed by 0.4 eV per atom on average, and a compound carries its elements' errors in proportion.", "The states at the Fermi level are averaged over about 0.1 eV.", "A label such as Zn1 counts that element's sites, in the structure's order.", "The formation energy is relative to fcc Ir, fcc Pt and hcp Zn.", "Our list of phases has no other structure of this formula, so none was compared."], "structure": {"cell": {"a": 5.723, "b": 7.388, "c": 10.62}, "sites": [["Ir", "4a", 0, 0, 0], ["Pt", "4b", 0, 0, 0.5], ["Zn", "8i", 0, 0, 0.2473], ["Zn", "16j", 0.25, 0.25, 0.1215]], "relaxed_in": "r²SCAN", "before_relaxation": {"source": "a calculated one from the Alexandria database", "space_group": "Fmmm", "cell": {"a": 5.789, "b": 7.525, "c": 10.715}, "sites": [["Ir", "4a", 0, 0, 0], ["Pt", "4b", 0, 0, 0.5], ["Zn", "8i", 0, 0, 0.2473], ["Zn", "16j", 0.25, 0.25, 0.1217]]}}, "values": {"formation_energy_eV_per_atom": -0.255, "energy_above_hull_meV_per_atom": 103, "cohesive_energy_eV_per_atom": 2.96, "band_gap_eV": 0.0, "states_at_fermi_level_per_eV_per_atom": 0.31, "unenhanced_sommerfeld_coefficient_mJ_per_K2_per_mol_of_atoms": 0.74, "density_g_per_cm3": 11.53, "volume_Å3_per_atom": 14.03, "magnetic_order": "none", "formation_energy_with_spin_orbit_eV_per_atom": -0.241, "band_gap_with_spin_orbit_eV": 0.0, "states_at_fermi_level_with_spin_orbit_per_eV_per_atom": 0.32, "dimensions_of_bonding": 3, "is_polar": false, "nearest_neighbours_Å": {"Zn–Zn": 2.58, "Ir–Zn": 2.63, "Pt–Zn": 2.67}, "neighbours": {"Ir": "10 Zn (2 at 2.63 and 8 at 2.67 Å) and 2 Pt at 2.86 Å [cuboctahedron]", "Pt": "10 Zn (8 at 2.67 and 2 at 2.68 Å) and 2 Ir at 2.86 Å [cuboctahedron]", "Zn1": "1 Ir at 2.63 Å, 1 Pt at 2.68 Å and 10 Zn (4 at 2.69, 4 at 2.72 and 2 at 2.86 Å) [cuboctahedron]", "Zn2": "8 Zn at 2.58 to 2.86 Å, 2 Ir at 2.67 Å and 2 Pt at 2.67 Å [cuboctahedron]"}, "lowest_mixture_of_other_formulas": [{"formula": "PtZn3", "space_group": "I4/mmm", "share_of_atoms": 0.5, "formation_energy_eV_per_atom": -0.441, "structure_is_from": "the Materials Project"}, {"formula": "Ir3Zn10", "space_group": "Cm", "share_of_atoms": 0.375, "formation_energy_eV_per_atom": -0.266, "structure_is_by_analogy": true}, {"formula": "Ir4Zn9", "space_group": "I4/mmm", "share_of_atoms": 0.125, "formation_energy_eV_per_atom": -0.305, "structure_is_from": "our own calculations"}], "energy_above_that_mixture_meV_per_atom": 103}, "notes_on_the_results": {"notes": ["No lower state came from starting with parallel or opposed spins."]}, "run_times": {"relaxation_and_ground_state": ["The learned potential PET-MAD, first guess at the structure, which DFT may not use (8 atoms): 10 s on 4 vCPUs (Intel Xeon).", "Our DFT code, r²SCAN single point, 7 runs (8 atoms): from 10 s (288 k-points, light settings) to 43 s (972 k-points) on 4 vCPUs (Intel Xeon), summing to 2.5 min.", "Our DFT code, r²SCAN single point, 4 runs (16 atoms, 144 k-points, spin-polarised, light settings): 4 to 37 s each on 16 vCPUs, summing to 54 s.", "Our DFT code, r²SCAN relaxation (8 atoms, 360 k-points, 5 steps): 9 s on 16 vCPUs (Intel Xeon).", "Our DFT code, r²SCAN single point with band energies (8 atoms, 384 k-points, bands at 343 k-points): 22 s on 16 vCPUs (Intel Xeon).", "Our DFT code, r²SCAN single point with density of states (8 atoms, 189 k-points, 1,512-point k-mesh for the density of states): 30 s on 4 vCPUs (Intel Xeon).", "Our DFT code, r²SCAN+SOC single point with density of states (8 atoms, 189 k-points, 1,512-point k-mesh for the density of states): 12 s on 16 vCPUs (AMD EPYC).", "Together these used 38 vCPU-minutes."]}}